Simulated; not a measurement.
{"formula": "ZrFe4Sb", "space_group": "F-43m", "property": "optical response and colour of a metal", "method": {"name": "r²SCAN", "program": "dft", "known_error": "In our tests on 21 metals, its reflectance near 633 nm missed the measured one by 4 percentage points in the median, but by 19 to 28 in copper, TiN and AuAl₂, and in an earlier test by 38 in VN."}, "notes": ["The spectrum is that of independent particles, without local fields or spin–orbit coupling. The free electrons' damping isn't calculated, but taken as 0.1 eV. The transitions between bands are smeared by 0.1 eV, and their lifetimes, which would smooth peaks and dips, are left out.", "A reflectance is a flat surface's at normal incidence, and the colour is that of its mirror reflection in daylight. They and ε are means over polarisations. The film is free-standing and has that mean ε, and the sunlight is AM1.5G. The sphere is far smaller than the wavelength, and a value for a range is a mean over photon energy. The dip is the lowest clear local minimum from 390 to 750 nm, and its place is only rough.", "These are the figures of the magnetic order that is given, and can change much with that order. The plasma energy and colour can be far off if the moments are false.", "The remaining notes are on the crystal's structure and ground state.", "r²SCAN puts the magnetic metals Cr, Fe and Co too low in energy beside many of their compounds, so one that has been made can seem unstable, most of all where that element is among its competing phases.", "r²SCAN can give a metal moments that are too large, or that the real one lacks, and can choose the wrong order."], "caution": "Some of these results are doubtful; see the notes after them.", "structure": {"cell": {"a": 7.076}, "sites": [["Zr", "4a", 0, 0, 0], ["Fe", "16e", 0.6257, 0.6257, 0.6257], ["Sb", "4c", 0.25, 0.25, 0.25]], "relaxed_in": "r²SCAN", "starting_structure": "a calculated one from the Alexandria database"}, "values": {"unscreened_plasma_energy_of_free_electrons_eV": null, "lowest_plasmon_eV": null, "interband_onset_eV": null, "reflectance_percent": {"450 nm": 57, "550 nm": 60, "633 nm": 57, "650 nm": 56}, "permittivity_at_633_nm": {"ε1": 7.5, "ε2": 30}, "dip_in_reflectance": {"wavelength_nm": 650, "reflectance_percent": 56}, "interband_ε2": {"0.5 eV": 34, "0.75 eV": 33, "1 eV": 42, "1.25 eV": 54, "1.5 eV": 41, "2 eV": 31, "3 eV": 18, "5 eV": 8.5}, "colour_CIELAB": {"L*": 81, "a*": -1, "b*": 3, "C*": 3}, "sunlight_absorbed_by_an_opaque_piece_percent": 41, "daylight_through_a_10_nm_film_percent": 15, "absorption_of_a_small_sphere_in_water_um2_per_um3": {"400 to 700 nm": 11, "700 to 1350 nm": 3.1}, "mean_interband_ε2_from_800_to_2500_nm": 42}, "ground_state": {"method": "r²SCAN", "program": "dft", "energy_above_hull_meV_per_atom": 130, "magnetic_order": "ferrimagnetic"}, "notes_on_the_results": {"notes": ["In this method it is a semimetal, whose few free carriers depend on how the Fermi level is smeared. Their plasma energy comes out about 1.4 eV, which is too rough to count as a value, and the plasmon gets none either.", "Up to 8 eV, the mean ε₂ of the transitions between bands has local peaks of 57 at 1.2 eV and 8.9 at 5.8 eV. It is already over 1 at 0.3 eV, the lowest energy that is looked at, so no onset is given.", "The absorption of a small sphere of it in water has no strong, clear peak between 0.5 and 5 eV, but rises to 63 μm² per μm³ by 5 eV. The sphere's plasmon needs ε₁ near −3.5 and a small ε₂."]}, "run_times": {"this_property": ["r²SCAN single point with independent-particle optics (6 atoms, 1,024 k-points, 105 bands, k·p interpolation between the k-points, spin-polarised): 63 s on 4 vCPUs (AMD EPYC)."]}}